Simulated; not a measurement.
{"material": "Zn(0001) on HfSi₂(101) (C49 structure)", "family": "metal films on silicides and a germanide", "design": {"metal": "Zn(0001)", "substrate": "HfSi2(101)"}, "interface": "Zn(0001) on HfSi₂(101) (C49 structure)", "metal_structure": "hcp", "model": "A clean film on a clean face, at 0 K. It is strained to a common cell with at least six of its atoms to a layer, and never to a smaller one or a multiple of that, even where the two lattices match, so it usually meets the face at many different sites. The work of adhesion is the work to part them, or twice the metal's surface energy if that is less. The contact angle follows from it by the Young–Dupré equation.", "method": "r²SCAN+rVV10 with PAW at 450 eV, in the DFT code. The learned potential PET-MAD searched for the face's reconstruction and the film's placing, and DFT relaxed the lowest that it found, with the ceramic's lower half held and the film's outer layers rigid. There is no dipole correction. The metal's surface energy is for the film's own strain, by r²SCAN+rVV10, with its own PAW datasets and a smooth cutoff centred on 360 eV. The crystal was strained in the plane as the film is, and its planes' spacing was relaxed. A slab of eight such planes, with one cell in the plane and so no room to reconstruct, was relaxed along its normal, and counted from that crystal. Left free, its planes had moved sideways by under 0.5 Å. With no strain that method gives 0.58 J/m², against 0.58 at 450 eV in the DFT code. Each material's crystal, the ceramic's surface energy and an insulator's band edges were calculated once beforehand, and aren't among this design's timed runs. The crystals and edges are from the DFT code, and a surface energy whose method isn't given above is from the DFT code.", "check_against_measurements": {"summary": "No measurement of wetting was found for these crystals, so the values are unchecked. On insulating oxides and halides, the same method's changes were 0.73 J/m² off, against 0.84 for predicting none.", "properties": {}}, "caution": "Some of these results are doubtful; see the notes after them.", "work_of_adhesion_J_per_m2": 1.39, "work_to_part_J_per_m2": 1.67, "work_to_part_before_sides_relax_J_per_m2": 2.26, "work_to_part_by_PET_MAD_J_per_m2": 1.54, "given_back_as_sides_relax_J_per_m2": {"film": 0.52, "ceramic": 0.07}, "contact_angle_degrees": 0, "metal_surface_energy_J_per_m2": 0.7, "ceramic_surface_energy_mean_of_both_faces_J_per_m2": 1.95, "first_layer_above_highest_ceramic_atom_angstrom": 1.7, "first_layer_to_nearest_ceramic_atom": {"Zn–Hf": {"least_angstrom": 2.76, "mean_angstrom": 3.15, "film_atoms": 12, "film_atoms_near_the_least": 8, "near_means_within_angstrom": 0.35}, "Zn–Si": {"least_angstrom": 2.52, "mean_angstrom": 2.64, "film_atoms": 12, "film_atoms_near_the_least": 12, "near_means_within_angstrom": 0.35}}, "in_the_top_angstrom_of_a_cell_of_the_bare_face": "4 Si and 2 Hf", "area_angstrom2": 74.9, "film_principal_strains": [0.0681, -0.0157], "angle_as_laid_between_film_shortest_in_plane_bond_and_face_shortest_repeat_degrees": 0.0, "k_mesh": [5, 2, 1], "crystals": ["HfSi₂ is indexed in Cmcm, with a = 3.652 Å, b = 14.527 Å, c = 3.636 Å, as DFT relaxed it. It started from the Crystallography Open Database's entry 1538646, which PET-MAD relaxed first."], "structure_relaxed_by_PET_MAD": {"cell_angstrom": [[5.153, 0.0, 0.0], [0.0, 14.527, 0.0], [0.0, 0.0, 27.953]], "elements": ["Hf", "Hf", "Si", "Si", "Si", "Si", "Hf", "Si", "Si", "Hf", "Si", "Si", "Hf", "Hf", "Si", "Si", "Si", "Si", "Hf", "Hf", "Si", "Si", "Si", "Si", "Hf", "Hf", "Si", "Si", "Si", "Si", "Hf", "Hf", "Si", "Si", "Si", "Si", "Hf", "Si", "Si", "Hf", "Si", "Si", "Zn", "Zn", "Zn", "Zn", "Zn", "Zn", "Zn", "Zn", "Zn", "Zn", "Zn", "Zn", "Zn", "Zn", "Zn", "Zn", "Zn", "Zn", "Zn", "Zn", "Zn", "Zn", "Zn", "Zn", "Zn", "Zn", "Zn", "Zn", "Zn", "Zn", "Zn", "Zn", "Zn", "Zn", "Zn", "Zn", "Zn", "Zn", "Zn", "Zn", "Zn", "Zn", "Zn", "Zn", "Zn", "Zn", "Zn", "Zn"], "positions_angstrom": [[0.655, 8.735, 5.807], [3.231, 13.056, 5.807], [0.662, 13.846, 5.5], [3.239, 7.946, 5.5], [0.725, 3.735, 5.818], [3.301, 3.53, 5.82], [1.899, 1.503, 6.955], [1.894, 6.382, 6.636], [1.949, 10.889, 6.901], [4.474, 5.761, 6.955], [4.47, 0.881, 6.636], [4.525, 10.902, 6.9], [3.26, 8.751, 8.207], [0.684, 13.039, 8.206], [3.286, 13.832, 8.241], [0.71, 7.957, 8.241], [3.227, 3.634, 8.236], [0.65, 3.629, 8.235], [4.534, 1.532, 9.508], [1.958, 5.732, 9.508], [4.534, 6.486, 9.508], [1.958, 0.777, 9.508], [4.534, 10.891, 9.508], [1.958, 10.899, 9.508], [0.647, 8.763, 10.845], [3.216, 13.025, 10.84], [0.631, 13.789, 10.752], [3.214, 8.005, 10.758], [0.676, 3.626, 10.8], [3.257, 3.641, 10.799], [1.987, 1.522, 12.069], [4.572, 5.744, 12.079], [1.992, 6.488, 12.207], [4.556, 0.781, 12.201], [1.934, 10.885, 12.089], [4.511, 10.91, 12.078], [3.248, 8.752, 13.229], [3.176, 13.824, 13.551], [3.279, 3.62, 13.334], [0.645, 13.05, 13.22], [0.615, 7.958, 13.582], [0.72, 3.644, 13.338], [-0.588, 3.546, 15.666], [1.99, 3.754, 15.68], [0.586, 5.853, 15.055], [-0.619, 8.928, 15.75], [3.218, 6.0, 14.71], [2.044, 8.15, 15.686], [1.484, 10.594, 14.643], [-0.544, 13.758, 15.726], [4.077, 11.243, 14.72], [1.943, 12.922, 15.679], [0.634, 15.817, 14.679], [3.155, 15.955, 15.047], [0.692, 3.287, 17.896], [3.261, 3.325, 17.89], [1.976, 5.812, 17.479], [0.688, 8.13, 17.844], [-0.617, 5.736, 17.526], [3.275, 8.123, 17.917], [1.996, 10.607, 17.352], [0.695, 12.984, 17.911], [-0.58, 10.589, 17.797], [3.285, 12.965, 17.834], [1.966, 15.426, 17.482], [-0.605, 15.48, 17.713], [-0.593, 4.049, 20.083], [1.983, 4.049, 20.083], [0.695, 6.47, 20.083], [-0.593, 8.892, 20.083], [3.272, 6.47, 20.083], [1.983, 8.892, 20.083], [0.695, 11.313, 20.083], [-0.593, 13.734, 20.083], [3.272, 11.313, 20.083], [1.983, 13.734, 20.083], [0.695, 16.155, 20.083], [3.272, 16.155, 20.083], [0.695, 3.242, 22.453], [3.271, 3.242, 22.453], [1.983, 5.663, 22.453], [0.695, 8.085, 22.453], [-0.593, 5.663, 22.453], [3.271, 8.085, 22.453], [1.983, 10.506, 22.453], [0.695, 12.927, 22.453], [-0.593, 10.506, 22.453], [3.271, 12.927, 22.453], [1.983, 15.348, 22.453], [-0.593, 15.348, 22.453]]}, "structure_relaxed_by_DFT": {"cell_angstrom": [[5.153, 0.0, 0.0], [0.0, 14.527, 0.0], [0.0, 0.0, 27.953]], "elements": ["Hf", "Hf", "Si", "Si", "Si", "Si", "Hf", "Si", "Si", "Hf", "Si", "Si", "Hf", "Hf", "Si", "Si", "Si", "Si", "Hf", "Hf", "Si", "Si", "Si", "Si", "Hf", "Hf", "Si", "Si", "Si", "Si", "Hf", "Hf", "Si", "Si", "Si", "Si", "Hf", "Si", "Si", "Hf", "Si", "Si", "Zn", "Zn", "Zn", "Zn", "Zn", "Zn", "Zn", "Zn", "Zn", "Zn", "Zn", "Zn", "Zn", "Zn", "Zn", "Zn", "Zn", "Zn", "Zn", "Zn", "Zn", "Zn", "Zn", "Zn", "Zn", "Zn", "Zn", "Zn", "Zn", "Zn", "Zn", "Zn", "Zn", "Zn", "Zn", "Zn", "Zn", "Zn", "Zn", "Zn", "Zn", "Zn", "Zn", "Zn", "Zn", "Zn", "Zn", "Zn"], "positions_angstrom": [[0.655, 8.735, 5.807], [3.231, 13.056, 5.807], [0.662, 13.846, 5.5], [3.239, 7.946, 5.5], [0.725, 3.735, 5.818], [3.301, 3.53, 5.82], [1.899, 1.503, 6.955], [1.894, 6.382, 6.636], [1.949, 10.889, 6.901], [4.474, 5.761, 6.955], [4.47, 0.881, 6.636], [4.525, 10.902, 6.9], [3.26, 8.751, 8.207], [0.684, 13.039, 8.206], [3.286, 13.832, 8.241], [0.71, 7.957, 8.241], [3.227, 3.634, 8.236], [0.65, 3.629, 8.235], [4.534, 1.532, 9.508], [1.958, 5.732, 9.508], [4.534, 6.486, 9.508], [1.958, 0.777, 9.508], [4.534, 10.891, 9.508], [1.958, 10.899, 9.508], [0.64, 8.758, 10.858], [3.216, 13.024, 10.858], [0.629, 13.808, 10.758], [3.207, 7.981, 10.76], [0.677, 3.627, 10.792], [3.254, 3.632, 10.791], [1.98, 1.522, 12.104], [4.559, 5.731, 12.105], [1.988, 6.463, 12.241], [4.56, 0.794, 12.248], [1.941, 10.87, 12.09], [4.509, 10.902, 12.082], [3.26, 8.728, 13.232], [3.196, 13.788, 13.558], [3.269, 3.624, 13.332], [0.66, 13.034, 13.219], [0.637, 7.991, 13.578], [0.691, 3.608, 13.338], [-0.604, 3.614, 15.635], [1.97, 3.712, 15.649], [0.626, 5.894, 15.083], [-0.608, 8.838, 15.719], [3.265, 5.968, 14.83], [2.038, 8.125, 15.667], [1.596, 10.597, 14.683], [-0.539, 13.695, 15.68], [4.189, 11.182, 14.754], [1.961, 12.927, 15.656], [0.719, 15.792, 14.833], [3.214, 15.909, 15.104], [0.682, 3.311, 17.854], [3.256, 3.33, 17.854], [1.971, 5.789, 17.529], [0.694, 8.153, 17.798], [-0.618, 5.734, 17.526], [3.286, 8.121, 17.863], [2.01, 10.631, 17.453], [0.704, 13.026, 17.859], [-0.564, 10.613, 17.69], [3.295, 13.006, 17.778], [1.955, 15.494, 17.523], [-0.615, 15.517, 17.584], [-0.595, 4.066, 19.975], [1.982, 4.066, 19.975], [0.693, 6.487, 19.975], [-0.595, 8.908, 19.975], [3.27, 6.487, 19.975], [1.982, 8.908, 19.975], [0.693, 11.33, 19.975], [-0.595, 13.751, 19.975], [3.27, 11.33, 19.975], [1.982, 13.751, 19.975], [0.693, 16.172, 19.975], [3.27, 16.172, 19.975], [0.693, 3.259, 22.346], [3.27, 3.259, 22.346], [1.982, 5.68, 22.346], [0.693, 8.101, 22.346], [-0.595, 5.68, 22.346], [3.27, 8.101, 22.346], [1.982, 10.522, 22.346], [0.693, 12.944, 22.346], [-0.595, 10.522, 22.346], [3.27, 12.944, 22.346], [1.982, 15.365, 22.346], [-0.595, 15.365, 22.346]]}, "work_of_adhesion_is_capped": "The calculated work to part is larger than the metal's own work of cohesion, so the work of adhesion is the latter. The work to part is the interface's, and a margin of under about 0.1 J/m² doesn't settle which would break first.", "notes_on_the_results": {"warnings": ["To fit the cell, the film's area is enlarged by over 5%. The metal's surface energy is that strained film's. The comparison with measurements used unstrained ones, so it doesn't test this one.", "The work to part, the contact angle and any cap on the work of adhesion are the strained film's too. A thick film or a drop would shed the strain, and its values would need a less strained cell."]}, "run_times": ["search of a film's placings with PET-MAD (90 atoms): 86 s on 16 vCPUs (AMD EPYC).", "r²SCAN+rVV10 relaxation of a slab, 5 runs (42 to 90 atoms): 27 to 529 s each on 16 vCPUs (AMD EPYC, Intel Xeon).", "r²SCAN+rVV10 relaxation of a metal's crystal and slab, 4 runs (2 atoms): 11 to 37 s each on 16 vCPUs (AMD EPYC, Intel Xeon)."]}